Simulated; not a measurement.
{"step": "Ru(acac)2(CO)2* → Ru(acac)2(CO)* + CO*", "abbreviations": {"acac": "acetylacetonate, C5H7O2"}, "face": "Ru(10-11)", "about": "Part of a network of reactions for the thermal atomic layer deposition of Ru on itself. The slab was cut from the crystal at rev-vdW-DF2's lattice (a = 2.711, c = 4.276 Å), and is 6.5 Å thick, with its lowest 50% of atoms held. In rev-vdW-DF2 its surface energy is 10% above that of the lowest face that was tried, (0001). In rev-vdW-DF2's tests of this slab with Cl, CO and an adatom, a finer k-mesh than the energies' moved an energy of adsorption by up to 0.02 eV (1.0%), a wider cell (where the site was the same) by 0.008 eV (0.4%), and more held layers by 0.09 eV (4.8%), where the percentages are of those energies' mean size.", "method": "Plane-wave PAW DFT in our DFT code. rev-vdW-DF2 made the structures and vibrations, from starts that learned potentials proposed, and r²SCAN+rVV10, optB88-vdW and RPBE are single points on those structures. optB88-vdW is close kin to rev-vdW-DF2, so their agreement shows little, and RPBE has no dispersion, so it binds large fragments too weakly. A star marks what is adsorbed. Each fragment is alone in its cell on a clean face, where a film that grows is crowded and rough. Energies are electronic, with no zero-point energy unless they say so. The slab is Ru96, with its lowest 48 atoms held, in a cell of 1.59 nm² by 27.5 Å, with a dipole correction. Its k-mesh is 2×2 shifted for structures and 2×2 shifted for energies, which are extrapolated from a Gaussian smearing of 0.2 eV. Each energy had a search for lower electronic states. rev-vdW-DF2's also tested for a magnet, and the other methods have spin only where it found one. Wavenumbers are with the slab held still, so by the reduced mass the stretch of a bond to one of its atoms is too low, by up to about half where that atom is much the lighter. Reactants and products are each at their lowest found, and apart, from runs that aren't among those timed here. For a metal complex that any cycle doses, a whole silane, H2, O2, O3 and N2O, that is only among the forms in which it lands from the gas. Free molecules and solids were relaxed in rev-vdW-DF2 too, in cells and meshes of their own, and each method has one cutoff for them and the slab. Atoms count as bonded within 1.22 times the sum of their covalent radii plus 0.1 Å, and hollows of different stacking aren't told apart.", "search": "The learned potential PET-MAD began 18 scans and 40 guesses with the bonds half made, and refined the lowest, which it also tried at 24 other places. Another learned potential climbed from 32 copies of the lowest tops. A second search began from a low pose of Ru(acac)2(CO)2* that DFT had relaxed. DFT tried 6 of the lowest paths, and a lower one may exist. Moves between sites and conformers are taken to be faster than the step. One calculator jumped between all these structures, which is the likely cause of any warning on its trajectory's energy.", "known_errors": ["Against 15 barriers of small molecules on Ru, Rh, Ir and NiAl, derived from measurements (three are those of functionals that match molecular beams, one of them RPBE), the mean absolute error was 0.41 eV (46% of the mean size) in rev-vdW-DF2, 0.50 (55%) in r²SCAN+rVV10, 0.35 (39%) in optB88-vdW and 0.16 (18%) in RPBE. On average rev-vdW-DF2 put the 7 from the gas 0.56 eV (77%) too low, the 5 splittings on the surface 0.29 eV (31%) too low and the 3 recombinations 0.28 eV (22%) too high. In rev-vdW-DF2, 29 differences between them of over 0.2 eV (0.87 on average) were 58% off, and 86% had the right sign. So rev-vdW-DF2 missed our pass mark (0.2 eV and 25%, with differences under 50% off and 85% right in sign). RPBE met it. Trends between faces are barely tested. No measured case had a halogen, a precursor or a large ligand, or was on Mo or a silicide.", "In all 26 whole reactions that were checked against tabulated enthalpies (of metal halides, carbonyls and RuO₄), all four methods put the way from the gaseous precursor to the film too far uphill, by a mean 1.6 to 1.9 eV a molecule (47% to 57% of the mean size). Their spread doesn't show this error, and how it's shared among the steps is unknown.", "A random 162 steps were searched again on PET-MAD alone, about three times as hard and from another seed. In rev-vdW-DF2 its top was over 0.1 eV lower (about 14% of a typical barrier) in 24, and that much higher in 11. Only 10 of the lower ones were converged saddles that lead to the products, and those were at most 0.5 eV lower.", "As a test of the program alone, VASP made r²SCAN+rVV10 single points on the same structures for 1099 steps of smaller fragments without spin. Its barriers differed from our DFT code's by a mean 0.004 eV (0.6% of their mean size), and by at most 0.03."], "outcome": "The top is a saddle that was converged on DFT's forces, with a negative curvature along its mode. DFT relaxations from its two sides gave the structures before and after it. Those could stop at 0.05 eV/Å, so either may be a shelf and no true minimum.", "top_above_the_reactants_eV": {"rev-vdW-DF2": 0.15, "r²SCAN+rVV10": 0.17, "optB88-vdW": 0.08, "RPBE": 0.06, "range": "0.11 eV, 96% of their mean size (0.09 eV without RPBE)"}, "top_above_the_free_molecule_eV": {"rev-vdW-DF2": -4.42, "r²SCAN+rVV10": -5.31, "optB88-vdW": -4.21, "RPBE": -0.16, "range": "5.15 eV, 146% of their mean size (1.10 eV without RPBE)", "signs": "agree"}, "reaction_energy_eV": {"rev-vdW-DF2": -0.97, "r²SCAN+rVV10": -0.94, "optB88-vdW": -0.93, "RPBE": -1.01, "range": "0.08 eV, 8% of their mean size (0.04 eV without RPBE)", "signs": "agree"}, "rates": {"about": "By transition-state theory, at kT/h over the highest in free energy of the top and the two sides, with no tunnelling, diffusion or count of equivalent paths. Where two fragments meet, a constant is per site, and is to be multiplied by both coverages. The adsorbate's atoms vibrate harmonically on a rigid slab, with imaginary modes and those under 50 cm⁻¹ raised to that, which understates the entropy of what is loosely bound.", "°C": [200, 300, 400], "forward": {"rev-vdW-DF2_zero_point_change_to_the_top_eV": 0.02, "rev-vdW-DF2_prefactor_over_the_top_at_300_°C_per_s": "1.6e+13", "log10_rate_constant_per_s": {"rev-vdW-DF2": [11.4, 11.7, 12.0], "r²SCAN+rVV10": [11.1, 11.5, 11.8], "optB88-vdW": [12.1, 12.3, 12.5], "RPBE": [12.2, 12.4, 12.6], "range": [1.1, 0.9, 0.8], "range_without_RPBE": [1.0, 0.8, 0.7]}}, "backward": {"rev-vdW-DF2_zero_point_change_to_the_top_eV": 0.03, "rev-vdW-DF2_prefactor_over_the_top_at_300_°C_per_s": "1.3e+13", "log10_rate_constant_per_s": {"rev-vdW-DF2": [1.0, 3.1, 4.6], "r²SCAN+rVV10": [0.9, 3.1, 4.6], "optB88-vdW": [2.1, 4.0, 5.4], "RPBE": [1.4, 3.5, 4.9], "range": [1.2, 0.9, 0.8], "range_without_RPBE": [1.2, 0.9, 0.8]}}, "from_the_gas": {"about": "Of an ideal gas that is trapped at every collision, and then either leaves or takes this step, on 15 sites a nm².", "collisions_per_site_and_s_at_10_Pa": [4300.0, 3900.0, 3600.0], "log10_chance_per_collision": {"rev-vdW-DF2": [0.0, 0.0, 0.0], "r²SCAN+rVV10": [0.0, 0.0, 0.0], "optB88-vdW": [0.0, 0.0, 0.0], "RPBE": [-6.1, -6.6, -6.9], "range": [6.1, 6.6, 6.9], "range_without_RPBE": [0.0, 0.0, 0.0]}}}, "in_rev-vdW-DF2": {"apart": {"Ru(acac)2(CO)2*": "Ru to 4 Ru; C to 1 Ru (×6); H to 1 Ru (×2); O to 1 Ru (×4); C to 2 Ru", "Ru(acac)2(CO)*": "Ru to 3 Ru; C to 1 Ru (×6); O to 2 Ru (×2); C to 2 Ru; H to 1 Ru; O to 1 Ru", "CO*": "C to 4 Ru"}, "along_the_path": {"before": {"eV_against_the_top_on_the_structures_mesh": -0.06, "parting_Ru1–C30_Å": 2.14, "bonded": "Ru to 4 Ru; H to 1 Ru; O to 1 Ru (×3); C to 1 Ru (×6); O to 2 Ru"}, "top": {"eV_against_the_top_on_the_structures_mesh": 0.0, "parting_Ru1–C30_Å": 2.79, "bonded": "Ru to 4 Ru; O to 1 Ru (×3); C to 1 Ru (×6); O to 2 Ru"}, "after": {"eV_against_the_top_on_the_structures_mesh": -0.26, "parting_Ru1–C30_Å": 3.62, "bonded": "Ru to 4 Ru; C to 1 Ru (×6); O to 1 Ru (×3); O to 2 Ru; C to 3 Ru"}}, "at_the_top": {"bonds_to_the_slab_Å": {"Ru1–Ru(s)": [2.67, 2.76, 2.84, 2.92], "O7–Ru(s)": [2.08], "C8–Ru(s)": [2.21], "C10–Ru(s)": [2.27], "O15–Ru(s)": [2.1, 2.16], "C20–Ru(s)": [2.17], "O21–Ru(s)": [2.11], "C22–Ru(s)": [2.25], "C24–Ru(s)": [2.23], "O29–Ru(s)": [2.07], "C30–Ru(s)": [1.88]}, "own_bonds_Å": {"C2–C6": 1.51, "Ru1–O7": 2.18, "C6–O7": 1.33, "C6–C8": 1.43, "C8–C10": 1.49, "C10–C11": 1.53, "C10–O15": 1.4, "C16–C20": 1.51, "Ru1–O21": 2.03, "C20–O21": 1.39, "C20–C22": 1.44, "C22–C24": 1.47, "C24–C25": 1.52, "Ru1–O29": 2.14, "C24–O29": 1.4, "C30–O31": 1.17, "Ru1–C32": 1.87, "C32–O33": 1.16}, "bader_charge_e": -1.77, "bader_charges_e": {"Ru1": 0.87, "C2": -0.03, "C6": 0.58, "O7": -1.07, "C8": -0.13, "C10": 0.4, "C11": 0.01, "O15": -0.98, "C16": 0.03, "C20": 0.39, "O21": -0.98, "C22": -0.12, "C24": 0.4, "C25": 0.02, "O29": -1.0, "C30": 0.81, "O31": -1.12, "C32": 0.9, "O33": -1.1}, "work_function_eV": {"clean": 5.2, "with_it": 4.56}, "d_band_centre_of_the_bonded_atoms_when_clean_eV": -1.38, "largest_move_of_a_slab_atom_Å": 0.21, "wavenumbers_cm-1": "83i 28i 46 57 81 91 97 101 116 118 133 142 150 167 171 172 200 214 237 245 255 261 265 276 291 298 317 349 357 377 381 395 400 404 415 437 450 465 468 478 494 512 536 550 558 620 647 782 783 817 826 842 863 931 935 956 968 982 991 994 1001 1040 1045 1127 1144 1188 1192 1241 1304 1332 1335 1342 1352 1365 1392 1397 1405 1408 1415 1416 1417 1422 1431 1877 1945 2708 2895 2897 2902 2922 2945 2982 2985 2990 3018 3022 3031 3034 3051", "structure_Å": "Ru1 0.00 0.00 1.96; C2 0.92 3.50 2.77; H3 1.29 4.53 2.63; H4 0.80 3.34 3.86; H5 1.67 2.77 2.43; C6 -0.41 3.28 2.12; O7 -0.82 2.02 1.99; C8 -1.31 4.38 1.94; H9 -0.89 5.31 2.32; C10 -2.78 4.46 1.78; C11 -3.46 5.25 2.92; H12 -4.53 5.37 2.73; H13 -3.01 6.24 3.04; H14 -3.32 4.69 3.86; O15 -3.49 3.29 1.49; C16 1.67 -3.82 2.75; H17 0.96 -4.51 2.22; H18 1.24 -3.68 3.76; H19 2.65 -4.32 2.82; C20 1.77 -2.49 2.04; O21 0.48 -1.97 1.87; C22 2.99 -1.73 2.15; H23 3.81 -2.27 2.62; C24 3.21 -0.29 2.03; C25 4.10 0.35 3.08; H26 5.05 -0.19 3.18; H27 4.31 1.39 2.82; H28 3.58 0.32 4.06; O29 2.07 0.48 1.77; C30 -2.78 -0.26 1.94; O31 -3.36 -0.17 2.95; C32 -0.48 -0.20 3.75; O33 -0.79 -0.31 4.87; Ru(s) 0.00 -1.99 -0.18; Ru(s) 1.76 0.15 -0.26; Ru(s) -0.32 1.78 -0.01; Ru(s) -2.09 -0.35 0.19; Ru(s) -1.08 4.29 -0.26; Ru(s) -3.16 5.93 0.09; Ru(s) -2.92 2.19 -0.28; Ru(s) -4.94 3.85 0.08; Ru(s) 2.62 -2.48 0.05; Ru(s) 4.33 -0.33 0.10"}}, "notes": ["Whatever has over nine atoms other than H is in a wider cell than the rest. Each energy is taken against its own cell's clean slab."], "run_times": ["a search for a fragment's poses with the learned potential PET-MAD (129 atoms): 2,880 s on 16 vCPUs (AMD EPYC).", "a search for a step's saddles with the learned potential PET-MAD, 2 runs (129 atoms): 1,337 to 3,060 s each on 16 vCPUs (AMD EPYC, Intel Xeon).", "rev-vdW-DF2 search for a saddle and its ends in our DFT code, with the learned potential PET-MAD choosing the steps, 3 runs (129 atoms): 2,247 to 6,920 s each on 16 vCPUs (AMD EPYC, Intel Xeon).", "rev-vdW-DF2 relaxation of a slab in our DFT code (96 atoms): 107 s on 16 vCPUs (Intel Xeon).", "rev-vdW-DF2 single point on a slab in our DFT code, with a search for lower electronic states, 3 runs (96 to 129 atoms): 41 to 2,038 s each on 16 vCPUs (AMD EPYC, Intel Xeon).", "r²SCAN+rVV10 single point on a slab in our DFT code, with a search for lower electronic states, 2 runs (96 to 129 atoms): 284 to 514 s each on 16 vCPUs (AMD EPYC, Intel Xeon).", "optB88-vdW single point on a slab in our DFT code, with a search for lower electronic states, 2 runs (96 to 129 atoms): 58 to 174 s each on 16 vCPUs (AMD EPYC, Intel Xeon).", "RPBE single point on a slab in our DFT code, with a search for lower electronic states, 2 runs (96 to 129 atoms): 48 to 77 s each on 16 vCPUs (AMD EPYC).", "searches for saddles and their ends with a learned potential, and not DFT (129 atoms): 39 s on one shared H100.", "rev-vdW-DF2 force constants of an adsorbate by finite differences in our DFT code, 6 runs (129 atoms): 1,154 to 4,233 s each on 16 vCPUs (AMD EPYC, Intel Xeon)."]}